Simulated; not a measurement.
{"formula": "Zr(PO4)F", "space_group": "C2/c", "property": "point defect", "of": {"defect": "Pm on Zr's site"}, "method": {"name": "HSE06 supercell at one k-point, with the atoms held where r²SCAN left them after a search in PBEsol, and corrected for its size, with the 4f electrons of Pm held in the core, as many as Pm³⁺ has", "program": "VASP 6.6.1, with our DFT code for the band gap and the permittivities, and pydefect 0.10.1 for the correction", "known_error": "This sort of defect wasn't checked systematically, but donors' levels deeper than 0.1 eV were 0.3 eV from measured ones on average, and anion vacancies' 0.5 eV; any level at which the 4f shell of Pm gains or loses an electron is missing, and so is any charge that needs one; it binds localised holes less deeply than our study in r²SCAN, by up to 2 eV in the widest gaps."}, "notes": ["Charges from +1 to −1 were calculated, in a supercell of 70 atoms whose images lie 10.7 Å apart. There, at one mean-value k-point, away from Γ, VASP relaxed nine defect structures with PBEsol, and then, with r²SCAN, the best at each charge that the defect held. A relaxation stops, often at its first step in the second functional, once it is predicted to gain under 4 meV more in the first or 8 meV in the second, and that gain is counted. One that runs out of steps may have up to 50 meV left. The size correction (after Kumagai and Oba) uses a static permittivity of 7.9 to 10.6 by axis.", "Only the nearest neighbours are listed, so longer bonds may be left out.", "The remaining notes are on the crystal's structure and ground state.", "The gap in r²SCAN is typically 20 to 30% too narrow, by our tests."], "caution": "Some of these results are doubtful; see the notes after them.", "values": {"host_band_gap_eV": 6.13, "stable_charges": [0, -1], "further_charges_may_be_stable": true, "transition_levels": [{"charges": "0/-1", "above_valence_band_eV": 0.93, "below_conduction_band_eV": 5.2}]}, "structure": {"cell": {"a": 7.717, "b": 7.373, "c": 7.715, "beta": 117.81}, "sites": [["Zr", "4c", 0.25, 0.25, 0], ["P", "4e", 0, 0.1303, 0.25], ["O", "8f", 0.0978, 0.2494, 0.1585], ["O", "8f", 0.1553, 0.0084, 0.408], ["F", "4e", 0, 0.6632, 0.25]], "relaxed_in": "r²SCAN", "starting_structure": "a guess, made by putting other elements into another crystal's structure, and relaxing or resizing it with learned potentials"}, "ground_state": {"method": "r²SCAN", "program": "our DFT code", "energy_above_hull_meV_per_atom": 7, "magnetic_order": "none"}, "notes_on_the_results": {"notes": ["VASP then ran HSE06 on two of the defect's structures and on the perfect cell, with the atoms held. Those are the states that were stable in r²SCAN or might become so, and the hybrid hasn't tested any other charge. The valence-band top is the perfect cell's highest level, moved by r²SCAN's step from its k-point to the true top, and the gap of 6.1 eV is HSE06's by our DFT code.", "As the Fermi level rises through the gap, the defect's charge goes from 0 to −1. (0/−1) lies 0.93 eV above the valence-band top and 5.20 eV below the conduction-band bottom. No positive state was found to be stable in the gap (but no starting structure put a second hole into the first one's distortion).", "Counting from the valence-band top, the study from r²SCAN's energies, in the same gap, has (0/−1) at 1.79 eV. That study's energy at a charge of 0 isn't plain r²SCAN's, whose self-interaction tends to spread a carrier. The trapped hole's energy is taken from its orbital, as calculated in the same structure without that carrier.", "At a charge of −1, it has 4 O at 2.25 to 2.27 Å and 2 F at 2.29 Å, where Zr had 4 O at 2.05 Å and 2 F at 2.09 Å. At a charge of 0, with one unpaired electron and 69% of the atoms' spin on one O, it has 4 O at 2.19 to 2.56 Å and 2 F at 2.26 to 2.30 Å, where Zr had 4 O at 2.05 Å and 2 F at 2.09 Å, and lies 0.3 Å off the site.", "With self-interaction taken out, the study in r²SCAN traps a hole 1.79 eV from the valence-band top, at a charge of 0. Methods can differ by half an eV or more on such a carrier, even on one structure.", "At a charge of +1 at least one starting structure didn't settle, or rearranged the whole cell, and is left out. The 4f electrons of Pm are held in the core, so any band edge, level or trapping that they would bring is left out.", "HSE06 often makes so wide a gap too narrow, by a few tenths of an eV or, in the widest, by over 2 eV, so levels may lie further from one edge or both than is given, and one just inside the true gap may be missed."]}, "run_times": {"this_property": ["Our DFT code, r²SCAN single point (14 atoms, 45 k-points): 8 s on 4 vCPUs (Intel Xeon).", "Our DFT code, HSE06 single point with band energies (14 atoms, 45 k-points, bands at 5 k-points): 53 s on 16 vCPUs (Intel Xeon).", "Our DFT code, r²SCAN single point with band energies (14 atoms, 96 k-points, bands at 4 k-points): 11 s on 4 vCPUs (Intel Xeon).", "Our DFT code, r²SCAN DFPT Γ-point phonons, permittivity and Born charges with their ground state (14 atoms, 45 k-points, further k-points of its own for the field's response): 35 s on 16 vCPUs (Intel Xeon).", "pydefect, finite-size charge corrections, 18 runs: 2 to 3 s each on 4 vCPUs, summing to 42 s.", "Its runs, timed or not, include those on the perfect crystal, and the semilocal search for the defect's structures."]}}